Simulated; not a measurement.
{"what": "the Si 2p XPS line, atom by atom", "series": ["the Si 2p line in this stack, by the atom's bonds and depth, with typical atoms of the commonest and the most unlike bondings", "the Si 2p line of a film, from that of the 4H-SiC beside it, by the film", "the Si 2p line of Si in each bonding at an interface, from that of the 4H-SiC there, by the stack"], "stack": "SiO₂ on the polar faces of 4H-SiC (model 3)", "model": "The clean cell has 280 atoms and is 11.1 × 11.1 Å in the plane. It repeats 15 Å of 4H-SiC and 12 Å of amorphous SiO₂, with no vacuum. In the plane the 4H-SiC has r²SCAN's lattice constant (a = 3.078 Å). The film is one small, fully bonded network of about 2.2 g/cm³, which stands in for the glass. Interface 1 has 11 Si–O bonds to the film, with one C adatom on a hollow between three Si (the H3 site). Interface 2 has six C–Si and three C–O bonds to the film. The cell is one of 48 networks that were annealed by switching bonds under a model of springs, with eight H atoms on chosen sorts of site. The learned potential PET-MAD relaxed the lowest, and r²SCAN chose among eight for a low energy, a clean gap, a small field in the channel and a usual density. The cell was aged until 47 anneals and pushes with PET-MAD proposed nothing that r²SCAN put 0.01 eV lower. r²SCAN then relaxed its atoms and its period. A real interface has many local structures, and this is only one.", "method": "XPS binding energies by ΔSCF in VASP 6.6.1, with plane waves to 420 eV and PAW potentials, in the screened hybrid HSE06, the meta-GGA r²SCAN and the GGA PBEsol, each self-consistent. A binding energy is the total energy with one core electron taken from one atom, less the ground state's, with the atoms held. The valence electrons relax about the hole. The hole is spherical and has no spin, and the other core electrons are frozen, so there are no multiplets, spin–orbit splittings, satellites or widths. The structures were relaxed beforehand in our DFT code's HSE06. The runs have the one k-point (¼, ¼, ¼). The electron leaves the cell, and the hole's periodic images are removed by this study's own solution of Komsa and Pasquarello's model, with the layers' calculated optical permittivities. That leaves a lone hole at its nearest interface, with the thick layer on each side going on for ever, and with any layer of under 8.5 Å between them as it is. No layer has free carriers. The PAW files are C, H, O and Si_GW. VASP's warning from BRMIX comes once, as a charged cell's run starts from neutral atoms' densities, and is harmless there. Where mixing didn't settle, a run went on by direct minimisation, and any error from FEXCP is that first try's.", "known_errors": "Against measurements, this study's HSE06 values (r²SCAN's at metals) were off on average by 0.32 eV (28.4%) in 55 shifts of atoms at interfaces or defects (with the right sign in 50 of the 51 of 0.3 eV or more), 0.33 eV (12.1%) in 16 shifts between layers (with the right sign in 16 of the 16 of 0.3 eV or more) and 0.42 eV (42% of a typical shift of 1 eV) in 38 lines counted from another element's or from a metal's Fermi level. Our marks are 25% with nine right signs in ten for each of the first two groups, and 0.5 eV for the third. By those, the first misses. Without GeO₂'s values, whose miss led us to change Ge's PAW file, the first group was 0.29 eV (26.6%) off, and the first misses. 49 more measured values have no calculated one. A measured peak's assignment to a bonding is itself often inferred, and some were measured on another shell, as Ga's and Ge's 3d. Of the shifts in the first two groups, Si's 36 were 0.20 eV (10.8%) off. As a test of the frozen core, HSE06's shifts between gas molecules were set against all-electron ΔSCF in PySCF: Si 2p was, on average over 5 shifts, 0.26 eV (12%) too large. In r²SCAN, a cell of twice the area moved six shifts in three clean stacks by up to 0.04 eV (4% of a shift of 1 eV), and a 4 × 4 mesh of k-points by up to 0.01. A shift between two layers includes this model's interface dipole. Its error can only be judged from the band offsets, which have the functional's own error too. In our DFT code's HSE06 its barrier for holes from 4H-SiC into amorphous SiO₂, at its (0001) face, is 0.30 eV (11%) under the median of 4 laboratories' measurements, which span 1.1 eV.", "conventions": "A shift is positive where the binding energy is higher, and counts from a layer's mean line in the clean stack: Si 2p from that of the 4H-SiC. A mean line is that of the layer's regular inner atoms, with their mean initial state and the mean screening of up to three of them. A shift's initial-state part is that of the core's Kohn–Sham level in the ground state, and its final-state part is the rest, which comes from how the hole is screened. Each binding energy is calculated as a difference from the same line in a gas, and put on an absolute scale by the measured Si 2p at 107.3 eV in SiH₄ (as given in Ozaki, arXiv:1607.05544, 2016). A shift uses no measured value. The valence edge of 4H-SiC is its bulk's, at the layer's middle in the clean stack, in each functional's own bands, and a crystal's includes spin–orbit coupling. Its distance from this cell's last filled level is our DFT code's, with r²SCAN's for PBEsol. A measurement from the Fermi level is higher by that level's height over the edge. An IAO charge is an atom's charge in our DFT code's intrinsic atomic orbitals, in HSE06, without the hole. Atoms keep their numbers in the clean stack. A depth counts from the plane that divides two layers, which an interface's own atoms can lie on either side of. Interface 1 is the Si face, (0001), of 4H-SiC under SiO₂. Interface 2 is the C face, (000-1), of 4H-SiC under SiO₂.", "mean_lines": [{"line": "Si 2p", "layer": "4H-SiC", "inner_atoms": 60, "of_which_a_hole_counts_in_the_mean": 1, "shift_eV": "the zero", "Si 2p binding energy from the valence edge of 4H-SiC, eV": {"HSE06": 99.23, "r²SCAN": 99.6, "PBEsol": 99.8}, "standard_deviation_of_their_initial_state_shifts_in_PBEsol_eV": 0.11, "slope_of_the_layer's_initial_state_shifts_along_z_in_PBEsol_eV_per_nm": -0.14, "part of the line that is screening by the other layers, in the continuum model, eV": 0.04}, {"line": "Si 2p", "layer": "amorphous SiO₂", "inner_atoms": 13, "of_which_a_hole_counts_in_the_mean": 3, "shift_eV": {"HSE06": 2.88, "r²SCAN": 2.94, "PBEsol": 2.74}, "Si 2p binding energy from the valence edge of 4H-SiC, eV": {"HSE06": 102.11, "r²SCAN": 102.54, "PBEsol": 102.54}, "standard_deviation_of_their_initial_state_shifts_in_PBEsol_eV": 0.11, "slope_of_the_layer's_initial_state_shifts_along_z_in_PBEsol_eV_per_nm": 0.19, "part of the line that is screening by the other layers, in the continuum model, eV": -0.18}], "atoms_with_a_hole": [{"atom": "Si170", "place": "0.8 Å into the 4H-SiC from interface 1", "bonds_angstrom": {"C158": 1.862, "C157": 1.862, "C154": 1.973, "C181": 1.985}, "iao_charge": 1.03, "Si 2p shift, eV": {"HSE06": -0.08, "r²SCAN": -0.1, "PBEsol": -0.08}, "parts_of_PBEsol's_shift_eV": {"initial_state": -0.06, "final_state": -0.02}}, {"atom": "Si180", "place": "0.6 Å into the 4H-SiC from interface 1", "bonds_angstrom": {"O221": 1.664, "C164": 1.878, "C159": 1.889, "C165": 1.899}, "iao_charge": 1.27, "Si 2p shift, eV": {"HSE06": 0.66, "r²SCAN": 0.66, "PBEsol": 0.59}, "parts_of_PBEsol's_shift_eV": {"initial_state": 0.28, "final_state": 0.31}}, {"atom": "Si179", "place": "0.6 Å into the 4H-SiC from interface 1", "bonds_angstrom": {"H183": 1.482, "C153": 1.889, "C163": 1.898, "C165": 1.908}, "iao_charge": 0.9, "Si 2p shift, eV": {"HSE06": -0.06, "r²SCAN": -0.05, "PBEsol": -0.07}, "parts_of_PBEsol's_shift_eV": {"initial_state": -0.31, "final_state": 0.24}}, {"atom": "Si195", "place": "4.3 Å into the amorphous SiO₂ from interface 1", "bonds_angstrom": {"O277": 1.594, "O275": 1.614, "O250": 1.619, "O249": 1.625}, "iao_charge": 1.84, "Si 2p shift, eV": {"HSE06": 2.63, "r²SCAN": 2.68, "PBEsol": 2.49}, "parts_of_PBEsol's_shift_eV": {"initial_state": 0.93, "final_state": 1.56}}, {"atom": "Si205", "place": "5.6 Å into the amorphous SiO₂ from interface 2", "bonds_angstrom": {"O246": 1.609, "O247": 1.614, "O230": 1.614, "O268": 1.622}, "iao_charge": 1.86, "Si 2p shift, eV": {"HSE06": 3.01, "r²SCAN": 3.06, "PBEsol": 2.85}, "parts_of_PBEsol's_shift_eV": {"initial_state": 1.23, "final_state": 1.62}}, {"atom": "Si192", "place": "5.3 Å into the amorphous SiO₂ from interface 2", "bonds_angstrom": {"O240": 1.608, "O232": 1.616, "O230": 1.62, "O234": 1.628}, "iao_charge": 1.85, "Si 2p shift, eV": {"HSE06": 2.93, "r²SCAN": 2.99, "PBEsol": 2.79}, "parts_of_PBEsol's_shift_eV": {"initial_state": 1.19, "final_state": 1.6}}, {"atom": "Si199", "place": "1.3 Å into the amorphous SiO₂ from interface 2", "bonds_angstrom": {"O263": 1.605, "O280": 1.627, "O220": 1.635, "C7": 1.879}, "iao_charge": 1.65, "Si 2p shift, eV": {"HSE06": 1.8, "r²SCAN": 1.83, "PBEsol": 1.69}, "parts_of_PBEsol's_shift_eV": {"initial_state": 0.79, "final_state": 0.9}}, {"atom": "Si90", "place": "6.4 Å into the 4H-SiC from interface 2", "bonds_angstrom": {"C67": 1.878, "C74": 1.884, "C75": 1.887, "C105": 1.889}, "iao_charge": 1.07, "Si 2p shift, eV": {"HSE06": 0.0, "r²SCAN": 0.01, "PBEsol": 0.0}, "parts_of_PBEsol's_shift_eV": {"initial_state": 0.0, "final_state": 0.0}}], "agreement_of_the_functionals_on_those_shifts": {"margin": 0.1, "all methods": {"on_each_atom's_sign": {"agree": 5, "disagree": 0, "too_close_to_tell": 3}, "on_each_pair's_order": {"agree": 24, "disagree": 0, "too_close_to_tell": 4}}, "r²SCAN against HSE06": {"on_each_atom's_sign": {"agree": 5, "disagree": 0, "too_close_to_tell": 3}, "on_each_pair's_order": {"agree": 24, "disagree": 0, "too_close_to_tell": 4}, "mean_difference": 0.0238, "mean_absolute_difference_as_percent_of_the_mean_size": 2.1, "mean_absolute_difference_in_changes_between_atoms_as_percent_of_their_mean_size": 2.1}, "PBEsol against HSE06": {"on_each_atom's_sign": {"agree": 5, "disagree": 0, "too_close_to_tell": 3}, "on_each_pair's_order": {"agree": 24, "disagree": 0, "too_close_to_tell": 4}, "mean_difference": -0.0787, "mean_absolute_difference_as_percent_of_the_mean_size": 5.6, "mean_absolute_difference_in_changes_between_atoms_as_percent_of_their_mean_size": 4.9}}, "PBEsol's initial-state shifts of all the Si atoms, with no hole": [{"layer": "4H-SiC", "bonded_to": "four C", "atoms": 78, "mean_eV": -0.02, "range_eV": [-0.4, 0.2]}, {"layer": "4H-SiC", "bonded_to": "three C and one H", "atoms": 1, "mean_eV": -0.31}, {"layer": "4H-SiC", "bonded_to": "three C and one O", "atoms": 11, "mean_eV": 0.25, "range_eV": [-0.02, 0.54]}, {"layer": "amorphous SiO₂", "bonded_to": "three O and one C", "atoms": 6, "mean_eV": 0.81, "range_eV": [0.57, 1.11]}, {"layer": "amorphous SiO₂", "bonded_to": "four O", "atoms": 23, "mean_eV": 1.03, "range_eV": [0.76, 1.29]}], "median minutes for one hole on 32 CPUs, with each functional starting from the last one's orbitals": {"PBEsol": 3.2, "r²SCAN": 4.0, "HSE06": 19.4}, "run_times": ["single points of the ground state in VASP, in PBEsol, then r²SCAN, then HSE06 (280 atoms): 1,972 s on 32 vCPUs (AMD EPYC).", "single points with a core hole in VASP, in PBEsol, then r²SCAN, then HSE06, 8 runs (280 atoms): 1,219 to 1,983 s each on 32 vCPUs (AMD EPYC, Intel Xeon)."]}